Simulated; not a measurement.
{"formula": "C9H11ClN6O2", "space_group": "P2_1", "property": "band gap", "method": {"name": "HSE06, without phonons or spin–orbit coupling, but for the values that name the coupling", "program": "dft", "known_error": ""}, "notes": ["Coordinates of k are in the reciprocal axes of the conventional cell."], "caution": "The crystal's structure or ground state is in some doubt; see the notes after the results.", "values": {"band_gap_eV": 3.52, "gap_type": "indirect, but nearly direct", "valence_top_at": "zone-boundary point k = (0.5, 0, 0)", "conduction_bottom_at": "zone-boundary point k = (0, 0, 0.5)", "least_direct_gap_eV": 3.55, "least_direct_gap_at": "zone-boundary point k = (0.5, 0, −0.5)", "band_gap_with_spin_orbit_eV": 3.52}, "structure": {"cell": {"a": 8.641, "b": 7.117, "c": 9.77, "beta": 111.86}, "sites": [["C", "2a", 0.0711, 0.0172, 0.144], ["C", "2a", 0.1008, 0.7299, 0.2979], ["C", "2a", 0.1748, 0.4271, 0.4226], ["C", "2a", 0.1961, 0.915, 0.0035], ["C", "2a", 0.2051, 0.771, 0.1017], ["C", "2a", 0.2411, 0.9019, 0.8717], ["C", "2a", 0.2746, 0.5, 0.575], ["C", "2a", 0.3391, 0.0331, 0.6952], ["C", "2a", 0.3606, 0.2231, 0.9192], ["H", "2a", -0.0046, 0.099, 0.1891], ["H", "2a", 0.0465, 0.4045, 0.4143], ["H", "2a", 0.2249, 0.2954, 0.4001], ["H", "2a", 0.2202, 1.0286, 0.6011], ["H", "2a", 0.2611, 0.4061, 0.6573], ["H", "2a", 0.2373, 0.6396, 0.595], ["H", "2a", 0.2614, 0.3283, 0.8854], ["H", "2a", 0.4119, 0.1524, 0.6842], ["H", "2a", 0.3935, 0.1945, 0.0361], ["H", "2a", 0.4085, 0.9051, 0.6954], ["H", "2a", 0.4696, 0.2798, 0.9032], ["O", "2a", 0.0238, 0.7806, 0.3728], ["O", "2a", 0.207, 0.7554, 0.7974], ["N", "2a", 0.1139, 0.0645, 0.0324], ["N", "2a", 0.1257, 0.8408, 0.1912], ["N", "2a", 0.1756, 0.557, 0.3073], ["N", "2a", 0.2582, 0.4911, 0.2198], ["N", "2a", 0.2705, 0.5961, 0.1199], ["N", "2a", 0.3117, 0.0504, 0.8332], ["Cl", "2a", 0.4945, 0.513, 0.6075]], "relaxed_in": "r²SCAN+rVV10", "starting_structure": "a measured one from the Crystallography Open Database"}, "ground_state": {"method": "r²SCAN+rVV10", "program": "dft", "energy_above_hull_meV_per_atom": 302, "band_gap_eV": 2.66, "magnetic_order": "none"}, "notes_on_the_results": {"notes": ["Spin–orbit coupling doesn't change the gap in r²SCAN on this structure, and so is taken not to change HSE06's.", "The remaining notes are on the crystal's structure and ground state.", "The crystal's relaxation moved far from the starting structure.", "Its volume ends 9% smaller than in the measured structure from which it began. The calculation leaves out thermal and zero-point expansion."]}, "run_times": {"this_property": ["HSE06 single point with band energies (58 atoms, 24 k-points, bands at 6 k-points): 55 s on 32 vCPUs (Intel Xeon).", "r²SCAN single point, 2 runs (58 atoms): 7 s (24 k-points) and 33 s (72 k-points) on 16 vCPUs.", "r²SCAN single point with band energies, 2 runs (58 atoms, 24 k-points): 20 s (bands at 67 k-points) and 35 s (bands at 42 k-points) on 16 vCPUs.", "r²SCAN+SOC single point with band energies (58 atoms, 24 k-points, with a search for the band edges over many further k-points): 2.5 min on 16 vCPUs (Intel Xeon).", "Together these used 94 vCPU-minutes.", "Of these, the runs added for a study of the band edges with spin–orbit coupling (methods run: r²SCAN, r²SCAN+SOC) used 65 vCPU-minutes.", "A calculation may also rest on runs that weren't added for it."]}}